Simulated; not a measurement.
{"series": "Pt(CH3)3(Cp)* → Pt(CH2)(CH3)2(Cp)* + H* (Cp is cyclopentadienyl, C5H5), on the clean faces of conductors", "what_changes": "the face", "about": "These values are gathered from the members' own records, and the series may have further members that aren't given here. A pair of members is compared in the methods that have both. The methods disagree on it if two put it in opposite orders, each by more than any stated margin, and it's otherwise too close to tell if one is within that margin. Signs are counted likewise. A percentage is null where the mean size is within the margin. Agreement between methods doesn't show that they're right.", "quantities": [{"quantity": "the reaction's energy, in eV", "methods_and_checks": ["Plane-wave PAW DFT. rev-vdW-DF2 made the structures and vibrations, from starts that learned potentials proposed, and r²SCAN+rVV10, optB88-vdW and RPBE are single points on those structures. optB88-vdW is close kin to rev-vdW-DF2, so their agreement shows little, and RPBE has no dispersion, so it binds large fragments too weakly. A star marks what is adsorbed. Each fragment is alone in its cell on a clean face, where a film that grows is crowded and rough. Energies are electronic, with no zero-point energy unless they say so. Against 9 binding energies of H, O and small molecules on Ru, Rh and Ir, derived from measurements, the mean absolute error was 0.33 eV (29% of the mean size) in rev-vdW-DF2, 0.49 (43%) in r²SCAN+rVV10, 0.33 (29%) in optB88-vdW and 0.29 (25%) in RPBE. In rev-vdW-DF2, all of them were too strong. RPBE's error is mostly that of NH₃ and two alkanes, which it binds too weakly or not at all. In rev-vdW-DF2, 7 differences between them of over 0.2 eV (0.61 on average) were 25% off, and 100% had the right sign. So rev-vdW-DF2 missed our pass mark (0.2 eV and 25%, with differences under 50% off and 85% right in sign). Trends between faces are barely tested. No measured case had a halogen, a precursor or a large ligand, or was on Mo or a compound. In all 26 whole reactions that were checked against tabulated enthalpies (of metal halides, carbonyls and RuO₄), all four methods put the way from the gaseous precursor to the film too far uphill, by a mean 1.6 to 1.9 eV a molecule (47% to 57% of the mean size). Their spread doesn't show this error, and how it's shared among the steps is unknown."], "members": [{"member": "Pt(111)", "note": "Pt(CH3)3(Cp)* is taken as it lands from the gas, with no full bond from its Pt to the slab. A form with one may be much lower, and may be the one in which it lands on another face. Pt(CH2)(CH3)2(Cp)* has a ring that lies on the slab, and holds its Pt by only one carbon, so it's well on the way to splitting.", "rev-vdW-DF2": -1.63, "r²SCAN+rVV10": -1.94, "optB88-vdW": -1.47, "RPBE": -0.58}, {"member": "PtSi(011)", "note": "Pt(CH3)3(Cp)* is taken as it lands from the gas, with no full bond from its Pt to the slab. A form with one may be much lower, and may be the one in which it lands on another face.", "rev-vdW-DF2": -2.2, "r²SCAN+rVV10": -2.67, "optB88-vdW": -2.21, "RPBE": -1.51}], "agreement": {"margin": 0.05, "all methods but RPBE": {"on_each_member's_sign": {"agree": 2, "disagree": 0}, "on_each_pair's_order": {"agree": 1, "disagree": 0}}, "all methods": {"on_each_member's_sign": {"agree": 2, "disagree": 0}, "on_each_pair's_order": {"agree": 1, "disagree": 0}}, "r²SCAN+rVV10 against rev-vdW-DF2": {"on_each_member's_sign": {"agree": 2, "disagree": 0}, "on_each_pair's_order": {"agree": 1, "disagree": 0}, "mean_difference": -0.39, "mean_absolute_difference_as_percent_of_the_mean_size": 20.4, "mean_absolute_difference_in_changes_between_members_as_percent_of_their_mean_size": 28.1}, "optB88-vdW against rev-vdW-DF2": {"on_each_member's_sign": {"agree": 2, "disagree": 0}, "on_each_pair's_order": {"agree": 1, "disagree": 0}, "mean_difference": 0.075, "mean_absolute_difference_as_percent_of_the_mean_size": 4.4, "mean_absolute_difference_in_changes_between_members_as_percent_of_their_mean_size": 29.8}, "RPBE against rev-vdW-DF2": {"on_each_member's_sign": {"agree": 2, "disagree": 0}, "on_each_pair's_order": {"agree": 1, "disagree": 0}, "mean_difference": 0.87, "mean_absolute_difference_as_percent_of_the_mean_size": 45.4, "mean_absolute_difference_in_changes_between_members_as_percent_of_their_mean_size": 63.2}}}, {"quantity": "the barrier, as the rise from the reactants to the highest of them, the top and the products, in eV", "methods_and_checks": ["Plane-wave PAW DFT. rev-vdW-DF2 made the structures and vibrations, from starts that learned potentials proposed, and r²SCAN+rVV10, optB88-vdW and RPBE are single points on those structures. optB88-vdW is close kin to rev-vdW-DF2, so their agreement shows little, and RPBE has no dispersion, so it binds large fragments too weakly. A star marks what is adsorbed. Each fragment is alone in its cell on a clean face, where a film that grows is crowded and rough. Energies are electronic, with no zero-point energy unless they say so. Against 15 barriers of small molecules on Ru, Rh, Ir and NiAl, derived from measurements (three are those of functionals that match molecular beams, one of them RPBE), the mean absolute error was 0.41 eV (46% of the mean size) in rev-vdW-DF2, 0.50 (55%) in r²SCAN+rVV10, 0.35 (39%) in optB88-vdW and 0.16 (18%) in RPBE. On average rev-vdW-DF2 put the 7 from the gas 0.56 eV (77%) too low, the 5 splittings on the surface 0.29 eV (31%) too low and the 3 recombinations 0.28 eV (22%) too high. In rev-vdW-DF2, 29 differences between them of over 0.2 eV (0.87 on average) were 58% off, and 86% had the right sign. So rev-vdW-DF2 missed our pass mark (0.2 eV and 25%, with differences under 50% off and 85% right in sign). RPBE met it. Trends between faces are barely tested. No measured case had a halogen, a precursor or a large ligand, or was on Mo or a silicide. In all 26 whole reactions that were checked against tabulated enthalpies (of metal halides, carbonyls and RuO₄), all four methods put the way from the gaseous precursor to the film too far uphill, by a mean 1.6 to 1.9 eV a molecule (47% to 57% of the mean size). Their spread doesn't show this error, and how it's shared among the steps is unknown."], "members": [{"member": "Pt(111)", "note": "Pt(CH3)3(Cp)* is taken as it lands from the gas, with no full bond from its Pt to the slab. A form with one may be much lower, and may be the one in which it lands on another face. Pt(CH2)(CH3)2(Cp)* has a ring that lies on the slab, and holds its Pt by only one carbon, so it's well on the way to splitting.", "rev-vdW-DF2": 0.84, "r²SCAN+rVV10": 0.9, "optB88-vdW": 0.81, "RPBE": 0.78}, {"member": "PtSi(011)", "note": "Pt(CH3)3(Cp)* is taken as it lands from the gas, with no full bond from its Pt to the slab. A form with one may be much lower, and may be the one in which it lands on another face.", "r²SCAN+rVV10": 1.15, "optB88-vdW": 1.19, "RPBE": 1.34}]}]}